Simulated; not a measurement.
{"formula": "Sr10Al4Si6O", "space_group": "Immm", "property": "phonon spectrum", "method": {"name": "harmonic phonons by finite displacements in r²SCAN", "program": "Our DFT code for the forces and phonopy 4.13 for the interpolation, with our own scripts for the force constants and sums", "known_error": "In our tests of r²SCAN, 11 of 136 crystals with a measured structure had an imaginary mode, and in 7 crystals whose lowest mode was at 20i to 73i cm⁻¹, VASP's lay within 9 cm⁻¹ of it."}, "notes": ["The force constants are from frozen waves at 12 distinct wavevectors, on a superlattice that is at least 19 Å across.", "The electrons are smeared by 0.15 eV, which weakens any anomaly that comes from the Fermi surface.", "The zone's boundary is listed only where a wave doubles the cell.", "The k-points can move a metal's low modes far: in our tests a denser mesh raised one by half in one metal, and made a large imaginary one real in another.", "A negative frequency is an imaginary one.", "Wavevectors q are in the reciprocal axes of the conventional cell."], "caution": "Some of these results are doubtful; see the notes after them.", "structure": {"cell": {"a": 4.828, "b": 13.347, "c": 18.452}, "sites": [["Sr", "2a", 0, 0, 0], ["Sr", "2c", 0.5, 0.5, 0], ["Sr", "4g", 0, 0.3137, 0], ["Sr", "4j", 0.5, 0, 0.3451], ["Sr", "8l", 0, 0.1622, 0.1936], ["Al", "8l", 0, 0.3427, 0.4293], ["Si", "4j", 0.5, 0, 0.1456], ["Si", "8l", 0, 0.179, 0.3687], ["O", "2d", 0.5, 0, 0.5]], "relaxed_in": "r²SCAN", "starting_structure": "a calculated one from the Materials Project"}, "values": {"has_imaginary_modes": null, "highest_frequency_cm-1": 460, "optical_frequencies_at_gamma_cm-1": [-29, 62, 66, 74, 77, 77, 78, 81, 81, 84, 87, 88, 88, 91, 94, 95, 97, 103, 109, 109, 111, 117, 119, 124, 141, 143, 146, 148, 150, 150, 150, 153, 155, 155, 157, 158, 162, 168, 171, 197, 198, 203, 209, 211, 211, 217, 219, 225, 227, 267, 296, 315, 326, 359, 361, 372, 377, 379, 382, 385], "frequencies_at_zone_boundary_cm-1": {"q = (0, 1/2, 1/2)": [-34, 41, 45, 45, 48, 68, 70, 73, 74, 77, 78, 81, 84, 85, 90, 90, 91, 96, 96, 98, 100, 105, 107, 109, 118, 119, 122, 144, 146, 147, 148, 149, 149, 150, 154, 155, 157, 157, 161, 170, 176, 179, 193, 195, 203, 210, 211, 211, 217, 219, 220, 225, 266, 294, 321, 326, 361, 362, 368, 372, 379, 384, 386], "q = (0, 0, 1)": [-33, 43, 48, 58, 58, 64, 66, 71, 72, 73, 75, 82, 82, 86, 88, 89, 91, 96, 99, 100, 101, 105, 108, 108, 116, 119, 125, 143, 145, 146, 147, 148, 148, 152, 156, 156, 156, 157, 157, 164, 174, 182, 195, 200, 206, 209, 210, 210, 211, 217, 224, 225, 260, 304, 320, 326, 363, 364, 369, 372, 379, 379, 382], "q = (1/2, 0, 1/2)": [-23, 58, 66, 70, 71, 72, 74, 76, 78, 80, 85, 87, 87, 92, 94, 94, 95, 99, 104, 106, 108, 110, 111, 115, 119, 125, 125, 127, 127, 146, 153, 154, 155, 156, 169, 169, 171, 173, 177, 180, 191, 196, 197, 198, 198, 200, 205, 209, 209, 209, 220, 224, 263, 295, 321, 331, 350, 360, 365, 368, 368, 368, 460], "q = (1/2, 1/2, 0)": [-22, 58, 64, 71, 72, 72, 76, 77, 79, 79, 80, 88, 88, 90, 93, 96, 96, 101, 104, 104, 109, 109, 110, 115, 116, 126, 126, 128, 141, 145, 146, 154, 158, 158, 164, 166, 172, 177, 178, 180, 189, 195, 196, 198, 199, 199, 205, 206, 210, 210, 218, 225, 264, 292, 322, 331, 350, 360, 363, 365, 369, 369, 459]}, "dispersion_cm-1": {"(ζ, 0, 0)": {"ζ = 0": [-29, 0, 0, 0, 62, 66, 74, 77, 77, 78, 81, 81, 84, 87, 88, 88, 91, 94, 95, 97, 103, 109, 109, 111, 117, 119, 124, 141, 143, 146, 148, 149, 150, 150, 153, 155, 155, 157, 158, 162, 168, 171, 197, 198, 203, 209, 211, 211, 217, 219, 225, 227, 267, 296, 315, 326, 359, 361, 373, 377, 379, 382, 385], "ζ = 1/2": [-23, 58, 65, 71, 72, 74, 74, 75, 78, 81, 81, 85, 85, 92, 92, 95, 97, 103, 105, 106, 108, 108, 111, 114, 119, 124, 126, 127, 128, 144, 154, 154, 155, 156, 169, 170, 170, 173, 177, 181, 190, 196, 197, 198, 199, 199, 206, 208, 209, 209, 219, 224, 263, 295, 321, 331, 350, 360, 365, 367, 368, 368, 460], "ζ = 11/12*": [-33, 47, 52, 53, 59, 67, 71, 71, 72, 75, 76, 82, 83, 84, 89, 90, 92, 95, 99, 100, 102, 103, 105, 113, 115, 119, 125, 143, 144, 146, 149, 149, 149, 151, 155, 156, 157, 158, 159, 170, 175, 182, 195, 199, 205, 208, 210, 210, 211, 217, 223, 224, 260, 304, 320, 326, 364, 364, 368, 371, 378, 379, 388], "ζ = 1": [-33, 43, 48, 58, 58, 64, 66, 71, 72, 73, 75, 82, 82, 86, 88, 89, 91, 96, 99, 100, 101, 105, 108, 108, 116, 119, 125, 143, 145, 146, 147, 148, 148, 152, 156, 156, 156, 157, 157, 164, 174, 182, 195, 200, 206, 209, 210, 210, 211, 217, 224, 225, 260, 304, 320, 326, 363, 364, 369, 372, 379, 379, 382]}, "(0, ζ, 0)": {"ζ = 0": [-29, 0, 0, 0, 62, 66, 74, 77, 77, 78, 81, 81, 84, 87, 88, 88, 91, 94, 95, 97, 103, 109, 109, 111, 117, 119, 124, 141, 143, 146, 148, 149, 150, 150, 153, 155, 155, 157, 158, 162, 168, 171, 197, 198, 203, 209, 211, 211, 217, 219, 225, 227, 267, 296, 315, 326, 359, 361, 373, 377, 379, 382, 385], "ζ = 1/2": [-35, 38, 38, 52, 59, 61, 65, 65, 76, 77, 81, 83, 86, 88, 89, 93, 93, 94, 94, 98, 100, 104, 107, 109, 119, 119, 120, 144, 147, 147, 149, 149, 150, 150, 152, 156, 157, 157, 161, 170, 176, 178, 192, 198, 201, 210, 211, 211, 217, 219, 220, 225, 266, 294, 321, 326, 361, 362, 368, 372, 379, 382, 387], "ζ = 1": [-33, 43, 48, 58, 58, 64, 66, 71, 72, 73, 75, 82, 82, 86, 88, 89, 91, 96, 99, 100, 101, 105, 108, 108, 116, 119, 125, 143, 145, 146, 147, 148, 148, 152, 156, 156, 156, 157, 157, 164, 174, 182, 195, 200, 206, 209, 210, 210, 211, 217, 224, 225, 260, 304, 320, 326, 363, 364, 369, 372, 379, 379, 382]}, "(0, 0, ζ)": {"ζ = 0": [-29, 0, 0, 0, 62, 66, 74, 77, 77, 78, 81, 81, 84, 87, 88, 88, 91, 94, 95, 97, 103, 109, 109, 111, 117, 119, 124, 141, 143, 146, 148, 149, 150, 150, 153, 155, 155, 157, 158, 162, 168, 171, 197, 198, 203, 209, 211, 211, 217, 219, 225, 227, 267, 296, 315, 326, 359, 361, 373, 377, 379, 382, 385], "ζ = 1/2": [-30, 26, 27, 42, 66, 67, 69, 70, 75, 75, 75, 82, 84, 87, 88, 91, 93, 95, 96, 97, 102, 107, 109, 109, 117, 118, 126, 142, 144, 144, 148, 148, 149, 153, 154, 155, 156, 157, 157, 164, 173, 175, 197, 200, 204, 208, 211, 211, 216, 217, 224, 225, 263, 300, 318, 326, 360, 362, 371, 378, 378, 379, 383], "ζ = 1": [-33, 43, 48, 58, 58, 64, 66, 71, 72, 73, 75, 82, 82, 86, 88, 89, 91, 96, 99, 100, 101, 105, 108, 108, 116, 119, 125, 143, 145, 146, 147, 148, 148, 152, 156, 156, 156, 157, 157, 164, 174, 182, 195, 200, 206, 209, 210, 210, 211, 217, 224, 225, 260, 304, 320, 326, 363, 364, 369, 372, 379, 379, 382]}}, "density_of_states": {"bin_width_cm-1": 25, "percent_of_modes": [0, 1, 10, 17, 12, 7, 13, 8, 12, 0, 2, 1, 2, 2, 8, 2, 0, 0, 0], "percent_imaginary": 1.6}, "mean_frequency_cm-1": null, "zero_point_energy_meV_per_atom": null, "vibrational_entropy_J_per_K_mol_atoms": null, "isochoric_heat_capacity_J_per_K_mol_atoms": null}, "ground_state": {"method": "r²SCAN", "program": "our DFT code", "energy_above_hull_meV_per_atom": 11, "magnetic_order": "none"}, "notes_on_the_results": {"notes": ["The k-mesh stands for a supercell 37 Å across, and not the 48 or more that we aim at in a metal, to keep within our limits on one calculation's memory and time. The softest waves were calculated again with more k-points. One more wave was calculated, where the interpolation was imaginary. One further wave was calculated apart, and the interpolation doesn't use it.", "It isn't settled whether any mode is imaginary. The lowest calculated mode is 35i cm⁻¹ at q = (0, 1/2, 0). That mode's stiffness is within the calculation's noise of zero. It has 54% of its kinetic energy on Sr and 40% on O, and moves the atoms mostly along c. O moves furthest.", "The sums over the modes don't count as values, since they need every mode to be real, which is in doubt. With every imaginary mode, which is 1.6% of all, taken as a real one of the same size, the sums over the zone give a mean frequency of 169 cm⁻¹, a zero-point energy of 31.5 meV per atom, and at 298 K an entropy of 35.0 and a heat capacity of 23.3 J/(K·mol of atoms). The lowest gap in the spectrum runs from 227 to 260 cm⁻¹.", "The dispersion's lines are in the reciprocal axes of the conventional cell, and run from Γ up to the wave that doubles the primitive cell. A point with * is interpolated, which is least sure for the lowest branches, and can make a real mode imaginary. Here the interpolation may well make the lowest modes too soft."]}, "run_times": {"this_property": ["Our DFT code, r²SCAN single point, 345 runs: from 20 s (21 atoms, 96 k-points) to 11 min (84 atoms, 48 k-points) on 16 vCPUs, summing to 15 h.", "phonopy, phonon spectrum and thermal properties from given force constants (21 atoms): 4 s on 4 vCPUs (AMD EPYC).", "phonopy, phonon density of states from given force constants (21 atoms): 3 s on 4 vCPUs (AMD EPYC).", "phonopy, phonon dispersion from given force constants (21 atoms): 2 s on 4 vCPUs (AMD EPYC).", "Together these used 246 vCPU-hours."]}}